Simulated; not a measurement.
{"formula": "CoNi2Pd", "space_group": "R3m", "property": "optical response and colour of a metal", "method": {"name": "r²SCAN", "program": "dft", "known_error": "In our tests on 21 metals, its reflectance near 633 nm missed the measured one by 4 percentage points in the median, but by 19 to 28 in copper, TiN and AuAl₂, and in an earlier test by 38 in VN."}, "notes": ["The spectrum is that of independent particles, without local fields or spin–orbit coupling. The free electrons' damping isn't calculated, but taken as 0.1 eV. The transitions between bands are smeared by 0.1 eV, and their lifetimes, which would smooth peaks and dips, are left out.", "A reflectance is a flat surface's at normal incidence, and the colour is that of its mirror reflection in daylight. They and ε are means over polarisations. The film is free-standing and has that mean ε, and the sunlight is AM1.5G. The sphere is far smaller than the wavelength, and a value for a range is a mean over photon energy.", "These are the figures of the magnetic order that is given, and can change much with that order. The plasma energy and colour can be far off if the moments are false.", "The lowest plasmon is taken as the first energy at which ε₁ rises through zero with an ε₂ under 2, or under 5 if that zero is sharp.", "The remaining notes are on the crystal's structure and ground state.", "r²SCAN puts the magnetic metals Cr, Fe and Co too low in energy beside many of their compounds, so one that has been made can seem unstable, most of all where that element is among its competing phases.", "r²SCAN can give a metal moments that are too large, or that the real one lacks, and can choose the wrong order."], "structure": {"cell": {"a": 2.579, "c": 24.707}, "sites": [["Co", "3a", 0, 0, 0], ["Ni", "3a", 0, 0, 0.2553], ["Ni", "3a", 0, 0, 0.4112], ["Pd", "3a", 0, 0, 0.8332]], "relaxed_in": "r²SCAN", "starting_structure": "a calculated one from the Alexandria database"}, "values": {"unscreened_plasma_energy_of_free_electrons_eV": 6.45, "least_unscreened_plasma_energy_over_polarisations_eV": 5.22, "polarisation_of_plasmon_and_onset": "across c", "lowest_plasmon_eV": null, "interband_onset_eV": null, "reflectance_percent": {"450 nm": 69, "550 nm": 71, "633 nm": 72, "650 nm": 72}, "permittivity_at_633_nm": {"ε1": -18, "ε2": 25}, "interband_ε2": {"0.5 eV": 94, "0.75 eV": 53, "1 eV": 51, "1.25 eV": 40, "1.5 eV": 35, "2 eV": 23, "3 eV": 11, "5 eV": 4.6}, "plasmonic_quality_−ε1/ε2_at_633_nm": 0.71, "colour_CIELAB": {"L*": 88, "a*": 0, "b*": 2, "C*": 2}, "sunlight_absorbed_by_an_opaque_piece_percent": 26, "daylight_through_a_10_nm_film_percent": 17, "width_of_hyperbolic_range_eV": 0.0, "absorption_of_a_small_sphere_in_water_um2_per_um3": {"400 to 700 nm": 13, "700 to 1350 nm": 3.0}, "mean_interband_ε2_from_800_to_2500_nm": 51}, "ground_state": {"method": "r²SCAN", "program": "dft", "energy_above_hull_meV_per_atom": 87, "magnetic_order": "ferromagnetic"}, "notes_on_the_results": {"notes": ["The free electrons' plasma energy is 6.45 eV (7.0 across c and 5.2 along c). The plasmon is given for light polarised across c, where the crystal conducts best. That polarisation's ε₁ first rises through zero at 8.55 eV, but with an ε₂ of 2.1 that is too damped to count as a plasmon. With such a loss a zero counts only if its width is under a fifth of its energy, and this one's width is 5.13 eV. That polarisation has no plasmon up to 24 eV.", "For light polarised across c, the ε₂ of the transitions between bands is already over 1 at 0.3 eV, the lowest energy that is looked at, so no onset is given.", "The absorption of a small sphere of it in water has no strong, clear peak between 0.5 and 5 eV, but rises to 111 μm² per μm³ by 5 eV. The sphere's plasmon needs ε₁ near −3.5 and a small ε₂."]}, "run_times": {"this_property": ["r²SCAN single point with independent-particle optics (4 atoms, 5,400 k-points, 77 bands, k·p interpolation between the k-points, spin-polarised): 67 s on 16 vCPUs (AMD EPYC)."]}}